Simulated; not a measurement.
{"formula": "HfPdZn", "space_group": "P-62m", "property": "Bader charges", "method": {"name": "r²SCAN, with Bader's analysis of the density", "program": "our DFT code", "known_error": "In our tests on over 100 crystals, our DFT code's and VASP's mean charges of an element differed by 0.01 e in the median, and by about 0.3 e at most, in perchlorates, where our DFT code's match a calculation with all the electrons."}, "notes": ["Sites are numbered by element in the order of the structure's list, and are given only where an element's atoms differ by 0.05 e or more.", "A Bader charge is not an oxidation state: in a salt it's usually smaller, and in an alloy it also counts how the atoms share the space.", "Our own script averages the atoms' charges, and gives any maximum of the density on a bond between two like atoms of a non-metal or metalloid to those atoms.", "Electrons between the atoms, as in an electride, count as an atom's unless the density has a maximum there.", "The values leave out spin–orbit coupling."], "caution": "The crystal's structure or ground state is in some doubt; see the notes after the results.", "structure": {"cell": {"a": 7.191, "c": 3.386}, "sites": [["Hf", "3f", 0.3951, 0, 0], ["Pd", "1a", 0, 0, 0], ["Pd", "2d", "1/3", "2/3", 0.5], ["Zn", "3g", 0.7285, 0, 0.5]], "relaxed_in": "r²SCAN", "starting_structure": "a calculated one from the Open Quantum Materials Database"}, "values": {"mean_charges_e": {"Hf": 1.68, "Pd": -1.49, "Zn": -0.19}, "charges_of_unlike_sites_e": {"Pd1": -1.13, "Pd2": -1.67}, "mean_basin_volumes_Å3": {"Hf": 14.2, "Pd": 21.2, "Zn": 15.1}}, "ground_state": {"method": "r²SCAN", "program": "our DFT code", "energy_above_hull_meV_per_atom": 17, "magnetic_order": "none"}, "notes_on_the_results": {"notes": ["The remaining notes are on the crystal's structure and ground state.", "Another structure of this formula, one from OQMD in space group Cmcm, lies 17 meV per atom below the crystal."]}, "run_times": {"this_property": ["Our DFT code, r²SCAN single point with Bader charges (9 atoms, 735 k-points): 37 s on 4 vCPUs (AMD EPYC)."]}}